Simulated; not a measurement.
{"formula": "C5H6NO3P", "space_group": "Pna2_1", "property": "band gap", "method": {"name": "HSE06, without phonons or spin–orbit coupling, but for the values that name the coupling", "program": "dft", "known_error": "In our tests on crystals of molecules or rare-gas atoms, HSE06's gap was 2 to 4.6 eV narrower than our G₀W₀'s and 3.8 narrower than one measured band gap, though 0.3 above one edge of absorption."}, "notes": ["Coordinates of k are in the reciprocal axes of the conventional cell."], "structure": {"cell": {"a": 7.343, "b": 10.804, "c": 7.684}, "sites": [["C", "4a", 0.1101, 0.2547, 0], ["C", "4a", 0.1427, 0.377, 0.0428], ["C", "4a", 0.2015, 0.1904, 0.2783], ["C", "4a", 0.2059, 0.4054, 0.2083], ["C", "4a", 0.2363, 0.311, 0.3294], ["H", "4a", 0.0204, 0.3519, 0.6329], ["H", "4a", 0.0594, 0.2253, 0.8742], ["H", "4a", 0.1058, 0.0709, 0.0851], ["H", "4a", 0.1171, 0.4478, 0.9468], ["H", "4a", 0.2153, 0.1124, 0.3653], ["H", "4a", 0.2328, 0.5013, 0.2418], ["P", "4a", 0.1925, 0.845, 0.0509], ["O", "4a", 0.0466, 0.9427, 0.0435], ["O", "4a", 0.1333, 0.4079, 0.6323], ["O", "4a", 0.149, 0.7242, 0.1387], ["N", "4a", 0.1399, 0.1658, 0.1179]], "relaxed_in": "r²SCAN+rVV10", "starting_structure": "a measured one from the Crystallography Open Database"}, "values": {"band_gap_eV": 4.71, "gap_type": "indirect", "valence_top_at": "zone-boundary point k = (0, 0.5, 0)", "conduction_bottom_at": "Γ", "least_direct_gap_eV": 4.74, "least_direct_gap_at": "Γ", "band_gap_with_spin_orbit_eV": 4.71}, "ground_state": {"method": "r²SCAN+rVV10", "program": "dft", "energy_above_hull_meV_per_atom": 186, "band_gap_eV": 3.52, "magnetic_order": "none"}, "notes_on_the_results": {"notes": ["At their nearest, the two edges' k-points lie 0.29 Å⁻¹ apart.", "Spin–orbit coupling doesn't change the gap in r²SCAN on this structure, and so is taken not to change HSE06's.", "The remaining notes are on the crystal's structure and ground state.", "Its volume ends 5% smaller than in the measured structure from which it began. The calculation leaves out thermal and zero-point expansion."]}, "run_times": {"this_property": ["HSE06 single point with band energies (64 atoms, 8 k-points, bands at 4 k-points): 50 s on 16 vCPUs (Intel Xeon).", "r²SCAN single point, 2 runs (64 atoms): 12 s (3×3×3 k-mesh) and 14 s (72 k-points) on 16 vCPUs.", "r²SCAN single point with band energies, 2 runs (64 atoms, 3×3×3 k-mesh): 27 s (bands at 43 k-points) and 37 s (bands at 15 k-points) on 16 vCPUs.", "r²SCAN+SOC single point with band energies (64 atoms, 3×3×3 k-mesh, with a search for the band edges over many further k-points): 3.1 min on 16 vCPUs (Intel Xeon).", "Together these used 88 vCPU-minutes.", "Of these, the runs added for a study of the band edges with spin–orbit coupling (methods run: r²SCAN, r²SCAN+SOC) used 74 vCPU-minutes.", "A calculation may also rest on runs that weren't added for it."]}}